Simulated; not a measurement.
{"formula": "RbCl", "space_group": "Fm-3m", "property": "sound speeds, the Debye temperature, and rough estimates of the thermal conductivity", "method": {"name": "Christoffel's equation for sound, starting from the crystal as relaxed in revPBE+D3", "program": "dft", "run_in": "revPBE+D3", "by_quantity": ["Debye temperature, longitudinal speed of sound, transverse speed of sound: revPBE+D3, from the elastic constants"], "in_general": "The elastic constants, from strained cells in the ground state's own method, give the speeds and the Debye temperature. Cahill's model gives the conductivity of a glass, and Slack's formula a rough one for the crystal, with no scattering calculated and the anharmonicity guessed from Poisson's ratio. In our test on 51 measured crystals, with r²SCAN's elastic constants, Slack's was typically off by a factor of 2.6, either way. The ground state's own program gives the stresses. Our own scripts fit the elastic constants to them, and apply the published formulas."}, "values": {"longitudinal_sound_speed_of_a_polycrystal_in_km/s": 2.95, "shear_sound_speed_of_a_polycrystal_in_km/s": 1.64, "Debye_mean_of_the_sound_speeds_in_km/s": 1.74, "highest_sound_speed_in_any_direction_in_km/s": 3.58, "lowest_sound_speed_in_any_direction_in_km/s": 1.23, "acoustic_impedance_of_a_polycrystal_in_MRayl": 8.0, "Debye_temperature_from_the_elastic_constants_in_K": 155, "least_lattice_thermal_conductivity_at_300_K_by_Cahill's_model_in_W/(m_K)": 0.31, "lattice_thermal_conductivity_at_300_K_by_Slack's_formula_in_W/(m_K)": 1.9}, "structure": {"cell": {"a": 6.666}, "sites": [["Rb", "4a", 0, 0, 0], ["Cl", "4b", 0.5, 0.5, 0.5]], "relaxed_in": "revPBE+D3", "starting_structure": "a measured one from the Crystallography Open Database"}, "notes_on_the_results": {"notes": ["Sound, from the elastic constants by the DFT code's revPBE+D3: in a polycrystal 2.95 km/s lengthwise and 1.64 in shear, from a bulk modulus of 14.0 GPa, a shear modulus of 7.3 GPa and a density of 2.71 g/cm³. Its acoustic impedance is 8.0 MRayl.", "The three waves' speeds in km/s are 3.58, 1.23 and 1.23 along a. Over all directions they range from 1.23 to 3.58.", "Debye temperature: 155 K, from a mean speed of 1.74 km/s, which is over the single crystal's directions and weights the slowest waves most.", "Cahill's model gives 0.31 W/(m K) at 300 K for the conductivity that its lattice would have as a glass, which is roughly the least that it could have.", "Slack's formula gives 1.9 W/(m K) at 300 K, for 2 atoms in the primitive cell and a Grüneisen parameter of 1.64, which is only guessed from Poisson's ratio, 0.28. No scattering of phonons was calculated."]}, "run_times": {"this_calculation": ["revPBE+D3 relaxation in a fixed cell for the elastic constants, 2 runs (2 atoms, 6×6×6 k-mesh, 1 step): 1 s each on 4 vCPUs (Intel Xeon)."]}}